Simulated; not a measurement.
{"formula": "RbMnRu2O8", "space_group": "P-1", "property": "relaxed structure and formation energy", "method": {"name": "r²SCAN", "program": "dft", "known_error": "On oxides and halides in our tests, it missed measured formation enthalpies by 0.07 eV per atom and volumes by 1% on average. Its competing phases and elements may have used any of our builds. Put on one zero, their energies agreed within 0.13 meV per atom in nine of ten, but about one magnetic run in fifty ended in another state."}, "notes": ["A learned potential took the relaxation's first steps, and DFT finished it. No distortion of lower symmetry was looked for, except any that an order of spins or orbitals brings, so the crystal may be unstable against one.", "The hull is built from a list of measured and predicted phases of these elements, in the same method. Most of those were relaxed by a learned potential and then loosely by DFT, which in a few left the potential's cell as it was.", "In our tests the cohesive energies of 22 transition metals missed by 0.4 eV per atom on average, and a compound carries its elements' errors in proportion.", "A label such as O1 counts that element's sites, in the structure's order.", "Our list of phases has no other structure of this formula, so none was compared.", "Its gap is called direct or indirect in the zone of the magnetic cell, which is twice as large as the crystal's primitive cell and folds its bands.", "The calculation leaves out spin–orbit coupling, which is strong on Ru, and can change or remove the moments, and with them the order and any gap.", "r²SCAN can choose the wrong magnetic order, or give one to a crystal that really has none."], "caution": "Some of these results are doubtful; see the notes after them.", "structure": {"cell": {"a": 4.953, "b": 5.041, "c": 8.169, "alpha": 82.17, "beta": 83.25, "gamma": 70.14}, "sites": [["Rb", "1a", 0, 0, 0], ["Mn", "1b", 0, 0, 0.5], ["Ru", "2i", 0.396, 0.3921, 0.297], ["O", "2i", 0.2253, 0.7706, 0.6806], ["O", "2i", 0.2291, 0.2361, 0.4733], ["O", "2i", 0.2717, 0.7579, 0.3228], ["O", "2i", 0.308, 0.3373, 0.1095]], "relaxed_in": "r²SCAN", "before_relaxation": {"source": "a calculated one from the Alexandria database", "space_group": "C2/m", "cell": {"a": 9.007, "b": 5.891, "c": 8.375, "beta": 95.92}, "sites": [["Rb", "2a", 0, 0, 0], ["Mn", "2c", 0, 0, 0.5], ["Ru", "4i", 0.3779, 0, 0.707], ["O", "4i", 0.2306, 0, 0.5483], ["O", "4i", 0.3128, 0, 0.8972], ["O", "8j", 0.0152, 0.2486, 0.3162]]}}, "values": {"formation_energy_eV_per_atom": -1.27, "energy_above_hull_meV_per_atom": 147, "cohesive_energy_eV_per_atom": 4.54, "band_gap_eV": 0.49, "gap_is_direct": true, "least_direct_gap_eV": 0.49, "density_g_per_cm3": 4.12, "volume_Å3_per_atom": 15.79, "magnetic_order": "antiferromagnetic", "kind_of_order_is_decided_in_this_method": true, "net_moment_μB_per_formula_unit": 0.0, "dimensions_of_bonding": 3, "is_polar": false, "nearest_neighbours_Å": {"Ru–O": 1.72, "Mn–O": 1.88, "Rb–O": 2.92}, "neighbours": {"Rb": "10 O at 2.92 to 3.34 Å", "Mn": "6 O (2 at 1.88, 2 at 1.95 and 2 at 2.07 Å) [MnO₆ octahedron, uneven bonds]", "Ru": "4 O at 1.72 to 1.80 Å [RuO₄ tetrahedron, angles 104 to 114°]", "O1 and O3": "1 Ru at 1.77 to 1.79 Å, 1 Mn at 1.95 to 2.07 Å (Ru–O–Mn 134°) and 1 Rb at 2.94 to 3.02 Å", "O2": "1 Ru at 1.80 Å and 1 Mn at 1.88 Å (Ru–O–Mn 134°)", "O4": "1 Ru at 1.72 Å and 3 Rb (1 at 2.92, 1 at 3.21 and 1 at 3.34 Å)"}, "shortest_distances_of_other_pairs_Å": {"Mn–Ru": 3.39, "Rb–Ru": 3.76, "Ru–Ru": 3.97}, "lowest_mixture_of_other_formulas": [{"formula": "Rb2Ru7O18", "space_group": "P-1", "share_of_atoms": 0.45, "formation_energy_eV_per_atom": -1.219, "structure_is_by_analogy": true}, {"formula": "RbRuO4", "space_group": "I4_1/a", "share_of_atoms": 0.3, "formation_energy_eV_per_atom": -1.221, "structure_is_by_analogy": true}, {"formula": "MnO2", "space_group": "P4_2/mnm", "share_of_atoms": 0.25, "formation_energy_eV_per_atom": -2.008, "structure_is_from": "the Materials Project"}], "energy_above_that_mixture_meV_per_atom": 147}, "notes_on_the_results": {"notes": ["The crystal's relaxation began in space group C2/m with 12 atoms in the primitive cell, and didn't keep that symmetry.", "Through its 6 O, Mn shares corners with 6 Ru. Through its 4 O, Ru shares corners with 3 Mn. That count leaves out Rb.", "The formation energy is relative to bcc Rb, antiferromagnetic δ-Mn (lower in r²SCAN than its usual form), hcp Ru and O₂ molecules.", "Without a U, the gap in r²SCAN of a compound with moments on an open d shell can be several times too narrow."]}, "run_times": {"relaxation_and_ground_state": ["The learned potential PET-OMat, first guess at the structure, which DFT may not use (12 atoms): 14 s on 4 vCPUs (AMD EPYC).", "r²SCAN single point (12 atoms, 48 k-points, spin-polarised): 11 s on 4 vCPUs (Intel Xeon).", "r²SCAN single point, 31 runs (spin-polarised): from 8 s (12 atoms, 144 k-points, light settings) to 33 s (12 atoms, 432 k-points) on 16 vCPUs (Intel Xeon), summing to 8.6 min.", "r²SCAN relaxation, 10 runs (spin-polarised): from 20 s (24 atoms, 60 k-points, 3 steps) to 75 s (12 atoms, 196 k-points, 12 steps) on 16 vCPUs (Intel Xeon), summing to 6.7 min.", "r²SCAN single point with band energies, 2 runs (24 atoms, 108 k-points, spin-polarised): 45 s (bands at 53 k-points) and 67 s (bands at 215 k-points) on 16 vCPUs (Intel Xeon).", "Together these used 4.6 vCPU-hours."]}}